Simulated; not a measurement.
{"formula": "Y6Bi2As3Te", "space_group": "C2/m", "property": "electric field gradients and quadrupole couplings", "method": {"name": "r²SCAN+rVV10", "program": "dft", "known_error": "In our tests on 74 crystals, 83 quadrupole couplings of various elements lay typically 10% from the measured ones, and within 25% four times in five, though small ones can be far off."}, "notes": ["Spin–orbit coupling is left out, which can move the gradients at and beside Bi and Te. In our tests it moved some heavy elements' by next to nothing, and Bi's in Bi₂Se₃ by over half."], "caution": "Some of these results are doubtful; see the notes after them.", "structure": {"cell": {"a": 18.622, "b": 4.232, "c": 8.561, "beta": 104.1}, "sites": [["Y", "4i", 0.1619, 0, 0.0956], ["Y", "4i", 0.1728, 0, 0.5716], ["Y", "4i", 0.495, 0, 0.7663], ["Bi", "4i", 0.334, 0, 0.1681], ["As", "2a", 0, 0, 0], ["As", "4i", 0.3344, 0, 0.666], ["Te", "2c", 0, 0, 0.5]], "relaxed_in": "r²SCAN+rVV10", "starting_structure": "a calculated one from the Alexandria database"}, "values": {"sites": null}, "ground_state": {"method": "r²SCAN+rVV10", "program": "dft", "energy_above_hull_meV_per_atom": 20, "magnetic_order": "none"}, "notes_on_the_results": {"notes": ["The gradients are for atoms at rest. Vzz is the tensor's principal value of largest size, in 10²¹ V/m², and η its asymmetry. C_Q is the size of eQVzz/h, for ²⁰⁹Bi, which has spin 9/2 and Q = −422 mb (arXiv:2503.19488). A site's number counts its element's sites in the structure's order. None is given as a value, since a gradient at Bi didn't settle.", "The gradient at Bi didn't settle, since its Vzz of about +1.41 changes by 0.58 on a coarser mesh of k-points.", "Vzz at other sites: Y1 +0.20, Y2 +2.53, Y3 −2.54, As1 +0.86, As2 −0.61 (with η = 0.83, so of unsure sign), Te +3.82 (with η = 0.80, so of unsure sign).", "At another element's site that isn't called unsure, a coarser mesh of k-points may change the gradient by up to a quarter, or by 0.04 × 10²¹ V/m² where it is small."]}, "run_times": {"this_property": ["r²SCAN+rVV10 single point with electric field gradients, 2 runs (12 atoms, 800 eV cutoff): 39 s (288 k-points) and 82 s (600 k-points) on 16 vCPUs (AMD EPYC)."]}}